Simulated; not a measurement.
{"formula": "Sr6Te3SeS2", "space_group": "C2/m", "property": "lattice thermal conductivity", "of": {"temperature_K": 300}, "method": {"name": "the phonons' Boltzmann equation with three-phonon, four-phonon and isotope scattering, and wave-like tunnelling between branches, on forces from r²SCAN+rVV10", "program": "The DFT code, phono3py 4.13 and FourPhonon 1.3, with our own scripts for the force constants", "known_error": "In our test of r²SCAN near 300 K on 44 crystals that are bonded in three dimensions, it lay typically 13% above single crystals' measured values and 50% above polycrystals', and one in ten was off by a factor of 2."}, "notes": ["Te and Se are ordered here on sites with like surroundings, over which a real sample may mix them at random. The conductivity is the ordered model's. Scattering by disorder is left out, so the disordered alloy's may be several times lower, above all where it mixes unlike masses.", "The conductivity is a mean over directions, for the perfect lattice as it is at 0 K, whether or not that survives to this temperature.", "The force constants were fitted to the forces in 118 randomly displaced supercells, with Born charges found by perturbation theory with r²SCAN.", "The strongest bonds set the cubic forces' share, which says little of a loosely held atom.", "The carriers' medians are weighted by the heat that each mode carries, and that of the free path needn't be the product of the other two. These medians follow whichever modes still carry the heat, so more scattering can raise them.", "Branches are counted from the lowest at each wavevector.", "The phonons' mesh has 810 wavevectors, and a listed mode's share of the heat is that of all its equivalent wavevectors together. The modes nearest Γ also stand for the longer waves that the mesh misses, so their shares, and those of the lowest frequencies, depend on the mesh.", "Tunnelling between branches is in the conductivity, and is left out of the shares of the heat and of the medians.", "An element's sites are numbered in the order in which the structure lists them.", "Wavevectors q are in the reciprocal axes of the conventional cell. After ≡ comes the shortest equivalent one.", "The values leave out spin–orbit coupling.", "The remaining notes are on the crystal's structure and ground state.", "The gap in r²SCAN+rVV10 is typically 20 to 30% too narrow, by our tests.", "With spin–orbit coupling a gap in r²SCAN+rVV10 is usually too narrow, so it needn't be nearer the real one than the gap without."], "values": {"conductivity_W_per_m_K": 4.4, "conductivity_by_axis_W_per_m_K": {"a": 4.4, "b": 4.0, "c": 4.9}, "isotopically_pure_conductivity_W_per_m_K": 4.5, "conductivity_in_100_nm_grains_W_per_m_K": 2.8, "conductivity_by_axis_within_one_100_nm_grain_W_per_m_K": {"a": 2.8, "b": 2.6, "c": 3.1}, "frequency_below_which_heat_is_carried_in_100_nm_grains_cm-1": {"50%": 58, "90%": 108}, "percent_of_heat_by_the_lowest_three_branches_in_100_nm_grains": 56, "lattice_thermal_diffusivity_mm2_per_s": 3.6, "isochoric_heat_capacity_MJ_per_m3_K": 1.24, "heat_carriers": {"median_free_path_nm": 37, "median_speed_km_per_s": 2.0, "median_lifetime_ps": 16, "percent_of_heat_capacity_that_carries_half_the_heat": 2.0}, "frequency_below_which_heat_is_carried_cm-1": {"50%": 45, "90%": 100}, "percent_of_heat_by_frequency_cm-1": {"0 to 20": 20, "20 to 40": 22, "40 to 60": 26, "60 to 80": 14, "80 to 100": 8, "100 to 120": 7, "over 120": 3}, "percent_of_heat_by_branch": {"1": 34, "2": 18, "3": 18, "4": 2, "5": 3, "6": 3, "7 to 36": 22}, "modes_that_carry_the_most_heat": [{"branch": 1, "at": "q = (0, 1/5, 0)", "equivalent_wavevectors": 2, "frequency_cm-1": 10, "speed_km_per_s": 2.1, "lifetime_ps": 570, "percent_of_heat": 3.0}, {"branch": 1, "at": "q = (1/9, 0, −1/9)", "equivalent_wavevectors": 2, "frequency_cm-1": 12, "speed_km_per_s": 2.1, "lifetime_ps": 540, "percent_of_heat": 2.6}, {"branch": 3, "at": "q = (0, 0, 1/9)", "equivalent_wavevectors": 2, "frequency_cm-1": 20, "speed_km_per_s": 3.9, "lifetime_ps": 150, "percent_of_heat": 2.5}, {"branch": 2, "at": "q = (1/9, 0, −1/9)", "equivalent_wavevectors": 2, "frequency_cm-1": 12, "speed_km_per_s": 2.1, "lifetime_ps": 460, "percent_of_heat": 2.3}, {"branch": 3, "at": "q = (1/9, 0, 0)", "equivalent_wavevectors": 2, "frequency_cm-1": 20, "speed_km_per_s": 3.9, "lifetime_ps": 120, "percent_of_heat": 2.1}, {"branch": 1, "at": "q = (0, 1/5, 1/9)", "equivalent_wavevectors": 4, "frequency_cm-1": 15, "speed_km_per_s": 2.1, "lifetime_ps": 160, "percent_of_heat": 1.5}, {"branch": 1, "at": "q = (1/9, 1/5, 0)", "equivalent_wavevectors": 4, "frequency_cm-1": 15, "speed_km_per_s": 2.1, "lifetime_ps": 140, "percent_of_heat": 1.3}, {"branch": 1, "at": "q = (1/9, 1/5, 1/9)", "equivalent_wavevectors": 4, "frequency_cm-1": 20, "speed_km_per_s": 2.0, "lifetime_ps": 180, "percent_of_heat": 1.2}], "heat_capacity_weighted_anharmonic_linewidth_percent_of_frequency": 1.2, "cubic_forces_at_classical_thermal_displacements_percent_of_harmonic": 18, "four_phonon_percent_of_heat_carrying_phonons_scattering": 8, "tunnelling_percent_of_conductivity": 5}, "structure": {"cell": {"a": 7.793, "b": 13.497, "c": 7.841, "beta": 109.35}, "sites": [["Sr", "4i", 0.2371, 0, 0.7283], ["Sr", "8j", 0.246, 0.3304, 0.7295], ["Te", "2a", 0, 0, 0], ["Te", "4g", 0, 0.3351, 0], ["Se", "2d", 0, 0.5, 0.5], ["S", "4h", 0, 0.1668, 0.5]], "relaxed_in": "r²SCAN+rVV10", "starting_structure": "a calculated one from the Alexandria database"}, "ground_state": {"method": "r²SCAN+rVV10", "program": "dft", "energy_above_hull_meV_per_atom": 35, "magnetic_order": "none"}, "notes_on_the_results": {"notes": ["The conductivity would be 9% higher without four-phonon scattering, and 1% lower in the relaxation-time approximation.", "Our own correction for the longest sound waves, which phono3py's mesh samples poorly, gives 9% of the conductivity.", "The grains' walls are taken to scatter every phonon. The conductivity in grains includes 0.21 W/(m K) of tunnelling, which was calculated again with the walls' scattering added to the modes' widths. The values by axis within one grain include tunnelling.", "Tunnelling isn't calculated again for the mean values without four-phonon scattering and with one isotope of each element, but is held at 0.21 W/(m K).", "By the fitted force constants, the lowest optical mode at Γ is 71 cm⁻¹, with 51% of its kinetic energy on Te (35% on Te1 and 16% on Te2) and 48% on Sr (33% on Sr2 and 15% on Sr1); and the lowest mode of the waves that double the cell, at the zone-boundary point q = (1, 0, 0) ≡ (0, 1, 0), is 48 cm⁻¹, with 46% of its kinetic energy on Sr (31% on Sr1 and 14% on Sr2), 41% on Te (27% on Te1 and 13% on Te2) and 12% on Se. A mode can be low because its atoms are heavy, so these shares needn't show which atom is held most loosely.", "A separate calculation of its harmonic spectrum, by frozen waves, found no imaginary mode at its own wavevectors."]}, "run_times": {"this_property": ["Drawing of randomly displaced supercells: 1 s on 4 vCPUs (AMD EPYC).", "r²SCAN+rVV10 single point, 122 runs: from 7 s (36 atoms, 6 k-points) to 40 s (60 atoms, 12 k-points) on 16 vCPUs, summing to 34 min.", "r²SCAN DFPT permittivity and Born charges with their ground state (12 atoms, 36 k-points, further k-points of its own for the field's response): 31 s on 16 vCPUs (AMD EPYC).", "phono3py and FourPhonon, phonon Boltzmann transport with three-phonon scattering and randomly sampled four-phonon processes, after a fit of force constants to given forces (12 atoms, 810 three-phonon q-points): 7.4 min on 16 vCPUs (AMD EPYC).", "Together these used 11 vCPU-hours."]}}